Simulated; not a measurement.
{"formula": "LiInW2O8", "space_group": "C2/c", "property": "band gap under pressure", "method": {"name": "r²SCAN, from cells of slightly less and more volume with the shape and atoms relaxed, at 0 K", "program": "dft", "known_error": "In our tests of r²SCAN on nine mostly stiff crystals without moments, the gap's dE/d ln V was on average 1.0 eV from the measured one and its dE/dP 7 meV per GPa, though a soft crystal's error per GPa can be many times that."}, "notes": ["The slopes leave out spin–orbit coupling, which can change them.", "The remaining notes are on the crystal's structure and ground state.", "In a wide-gap oxide of Ti, V, Nb, Ta, Mo or W, the gap in r²SCAN is typically 0 to 15% below the measured edge of absorption, by our tests."], "caution": "Some of these results are doubtful; see the notes after them.", "values": {"gap_slope_with_pressure_meV_per_GPa": null, "gap_slope_with_log_volume_eV": null, "least_direct_gap_slope_with_log_volume_eV": null, "hydrostatic_bulk_modulus_GPa": 98.2}, "structure": {"cell": {"a": 9.594, "b": 11.665, "c": 4.947, "beta": 90.96}, "sites": [["Li", "4e", 0, 0.1476, 0.25], ["In", "4e", 0, 0.6636, 0.25], ["W", "8f", 0.2421, 0.0899, 0.7474], ["O", "8f", 0.1288, 0.3175, 0.1038], ["O", "8f", 0.121, 0.1882, 0.5994], ["O", "8f", 0.1444, 0.4473, 0.5624], ["O", "8f", 0.1438, 0.0493, 0.0548]], "relaxed_in": "r²SCAN", "starting_structure": "a measured one from the Crystallography Open Database"}, "ground_state": {"method": "r²SCAN", "program": "dft", "energy_above_hull_meV_per_atom": 0, "band_gap_eV": 3.59, "band_gap_with_spin_orbit_eV": 3.57, "magnetic_order": "none"}, "notes_on_the_results": {"notes": ["With 2% less and more volume (steps of 0.02 in ln V), and the shape and atoms relaxed, the pressure changes by +2.11 and −1.82 GPa, which is a bulk modulus of 98.2 GPa. Each 1% of volume changes a by 0.35%, b by 0.46% and c by 0.19%, and the angles too.", "The r²SCAN gap changes by +3 meV when squeezed and by +7 meV when stretched. Those make no single slope. The squeezed side alone gives a dE/d ln V of −0.15 eV and the stretched side 0.37, and neither counts as a result.", "The least direct gap changes by +1 meV when squeezed and by +10 meV when stretched. Those make no single slope. The squeezed side alone gives a dE/d ln V of −0.03 eV and the stretched side 0.51, and neither counts as a result."]}, "run_times": {"this_property": ["r²SCAN relaxation in a fixed cell, 9 runs (24 atoms, 144 k-points): from 30 s (4 steps) to 52 s (7 steps) on 16 vCPUs (Intel Xeon), summing to 6.1 min.", "r²SCAN single point with band energies, 3 runs (24 atoms, 36 k-points, bands at 54 k-points): 11 to 14 s each on 16 vCPUs (Intel Xeon), summing to 39 s.", "Together these used 1.8 vCPU-hours."]}}